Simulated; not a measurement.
{"formula": "SrGa2Si2", "space_group": "P-3m1", "property": "optical response and colour of a metal", "method": {"name": "r²SCAN", "program": "dft", "known_error": "In our tests on 21 metals, its reflectance near 633 nm missed the measured one by 4 percentage points in the median, but by 19 to 28 in copper, TiN and AuAl₂, and in an earlier test by 38 in VN."}, "notes": ["The spectrum is that of independent particles, without local fields or spin–orbit coupling. The free electrons' damping isn't calculated, but taken as 0.1 eV. The transitions between bands are smeared by 0.1 eV, and their lifetimes, which would smooth peaks and dips, are left out.", "A reflectance is a flat surface's at normal incidence, and the colour is that of its mirror reflection in daylight. They and ε are means over polarisations. The film is free-standing and has that mean ε, and the sunlight is AM1.5G. The sphere is far smaller than the wavelength, and a value for a range is a mean over photon energy. The dip is the lowest clear local minimum from 390 to 750 nm, and its place is only rough.", "The lowest plasmon is taken as the first energy at which ε₁ rises through zero with an ε₂ under 2, or under 5 if that zero is sharp. The strongest peak of energy loss can lie far higher."], "structure": {"cell": {"a": 4.182, "c": 7.406}, "sites": [["Sr", "1a", 0, 0, 0], ["Ga", "2d", "1/3", "2/3", 0.3607], ["Si", "2d", "1/3", "2/3", 0.719]], "relaxed_in": "r²SCAN", "starting_structure": "a calculated one from the Alexandria database"}, "values": {"unscreened_plasma_energy_of_free_electrons_eV": 2.69, "least_unscreened_plasma_energy_over_polarisations_eV": 2.19, "polarisation_of_plasmon_and_onset": "across c", "lowest_plasmon_eV": 0.74, "interband_onset_eV": null, "width_of_clear_window_above_plasmon_eV": 0.0, "reflectance_percent": {"450 nm": 55, "550 nm": 43, "633 nm": 46, "650 nm": 46}, "permittivity_at_633_nm": {"ε1": 12, "ε2": 16}, "dip_in_reflectance": {"wavelength_nm": 570, "reflectance_percent": 43}, "interband_ε2": {"0.5 eV": 6.5, "0.75 eV": 2.0, "1 eV": 2.6, "1.25 eV": 11, "1.5 eV": 17, "2 eV": 15, "3 eV": 24, "5 eV": 9.7}, "colour_CIELAB": {"L*": 73, "a*": 5, "b*": -10, "C*": 11}, "sunlight_absorbed_by_an_opaque_piece_percent": 54, "daylight_through_a_10_nm_film_percent": 27, "width_of_hyperbolic_range_eV": 0.08, "absorption_of_a_small_sphere_in_water_um2_per_um3": {"400 to 700 nm": 8.2, "700 to 1350 nm": 2.6}, "mean_interband_ε2_from_800_to_2500_nm": 7.1}, "ground_state": {"method": "r²SCAN", "program": "dft", "energy_above_hull_meV_per_atom": 114, "magnetic_order": "none"}, "notes_on_the_results": {"notes": ["The free electrons' plasma energy is 2.69 eV (2.9 across c and 2.2 along c). The plasmon is given for light polarised across c, where the crystal conducts best. With the transitions between bands, the lowest plasmon lies at 0.74 eV, where that polarisation's ε₁ rises through zero and ε₂, with the free electrons' part, is 4.2. With such a loss a zero counts only if its width is under a fifth of its energy, and this one's width is 0.13 eV, which depends on the assumed damping. By axis, the lowest plasmons are: 0.74 eV across c and none under 8 eV (a zero at 0.51 eV is too damped) along c.", "Up to 8 eV, the mean ε₂ of the transitions between bands has local peaks of 17 at 1.6 eV and 29 at 2.8 eV. For light polarised across c, the ε₂ of the transitions between bands is already over 1 at 0.3 eV, the lowest energy that is looked at, so no onset is given. It is over 1 at the plasmon, so no clear window, in which it would stay under 1, opens there.", "At 633 nm, depending on the polarisation, it reflects 45% across c and 47% along c, a contrast of 2 points.", "Between 0.5 and 5 eV, a small sphere of it in water absorbs with its most prominent peak at 0.70 eV, where its cross-section for each volume is 10 μm² per μm³ and ε is −2.4 + 4.8i for the polarisation that absorbs most. By 5 eV that cross-section has risen further, to 47. The sphere's plasmon needs ε₁ near −3.5 and a small ε₂.", "From 0.57 eV to 0.65 eV the crystal is hyperbolic: ε₁ is negative for one polarisation and positive for another, and in both larger in size than ε₂. The loss matters least at 0.59 eV, where ε is −12 + 8.7i across c and 6.1 + 4.0i along c. Its lower end is set by the positive ε₁, and just beyond it ε is 4.1 + 4.4i along c. Its upper end is set by the negative ε₁, and just beyond it ε is −5.5 + 5.8i across c."]}, "run_times": {"this_property": ["r²SCAN single point with independent-particle optics (5 atoms, 648 k-points, 61 bands, k·p interpolation between the k-points): 39 s on 4 vCPUs (AMD EPYC)."]}}